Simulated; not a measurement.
{"formula": "Zr(HPO3)2", "space_group": "P-3", "property": "phonon spectrum", "method": {"name": "harmonic phonons by finite displacements in r²SCAN+rVV10", "program": "The DFT code for the forces and phonopy 4.13 for the interpolation, with our own scripts for the force constants and sums", "known_error": "In our tests of r²SCAN on insulators without moments, the highest optical frequency at Γ, without any longitudinal shift, was typically 1.3% from the measured one (91 crystals) and the entropy at 298 K 1.2% (62), with nine in ten within about 6 and 4%, but one soft polar mode was 30% too low."}, "notes": ["The force constants are from frozen waves at 4 distinct wavevectors, on a superlattice that is at least 10 Å across.", "The LO–TO splitting is from Born charges and ε∞ found by perturbation theory with r²SCAN.", "The sums over the modes are given whether or not the crystal survives to each temperature, and leave out anharmonicity and thermal expansion.", "An instability between the calculated wavevectors could be missed, as could a weak one to a uniform strain.", "The Debye temperature is that of a Debye spectrum with the same mean frequency, and can lie far from the usual one, which rests on the sound waves.", "The dispersion's lines are in the reciprocal axes of the conventional cell, and run from Γ up to the wave that doubles the primitive cell. A point with * is interpolated, which is least sure for the lowest branches, and can make a real mode imaginary. At ζ = 0 the longitudinal modes have their shift for that direction.", "The remaining notes are on the crystal's structure and ground state.", "The gap in r²SCAN+rVV10 is typically 20 to 30% too narrow, by our tests."], "caution": "Some of these results are doubtful; see the notes after them.", "values": {"has_imaginary_modes": false, "highest_frequency_cm-1": 2541, "optical_frequencies_at_gamma_cm-1": [52, 52, 75, 166, 206, 206, 285, 296, 296, 296, 296, 315, 463, 463, 472, 472, 517, 545, 1013, 1013, 1017, 1017, 1052, 1067, 1067, 1074, 1074, 1119, 2537, 2541], "frequencies_at_zone_boundary_cm-1": {"M": [46, 67, 88, 129, 135, 159, 193, 198, 220, 241, 254, 292, 315, 335, 343, 453, 478, 479, 486, 523, 538, 1015, 1017, 1019, 1036, 1064, 1069, 1072, 1072, 1087, 1256, 2538, 2539], "L": [51, 57, 77, 114, 134, 168, 194, 206, 215, 248, 264, 304, 312, 331, 333, 453, 465, 467, 474, 544, 557, 1013, 1020, 1023, 1039, 1058, 1064, 1074, 1078, 1079, 1223, 2538, 2539], "A": [56, 60, 60, 73, 73, 89, 160, 199, 199, 276, 287, 287, 300, 300, 384, 462, 462, 471, 471, 545, 569, 1016, 1016, 1017, 1017, 1066, 1066, 1073, 1073, 1097, 1132, 2541, 2541]}, "dispersion_cm-1": {"(ζ, 0, 0)": {"ζ = 0": [0, 0, 0, 52, 52, 75, 166, 206, 219, 285, 296, 296, 297, 315, 392, 463, 472, 472, 474, 517, 545, 1013, 1013, 1017, 1038, 1052, 1067, 1074, 1074, 1119, 1243, 2537, 2541], "ζ = 1/4*": [33, 57, 72, 99, 102, 123, 181, 206, 214, 259, 271, 298, 308, 316, 373, 455, 465, 479, 490, 519, 544, 1011, 1016, 1019, 1037, 1058, 1067, 1073, 1073, 1103, 1251, 2537, 2540], "ζ = 1/2": [46, 67, 88, 129, 135, 159, 193, 198, 220, 241, 254, 292, 315, 335, 343, 453, 478, 479, 486, 523, 538, 1015, 1017, 1019, 1036, 1064, 1069, 1072, 1072, 1087, 1256, 2538, 2539]}, "(ζ, ζ, 0)": {"ζ = 0": [0, 0, 0, 52, 52, 75, 166, 206, 219, 285, 296, 296, 297, 315, 392, 463, 472, 472, 474, 517, 545, 1013, 1013, 1017, 1038, 1052, 1067, 1074, 1074, 1119, 1243, 2537, 2541], "ζ = 1/3*": [49, 111, 111, 127, 145, 145, 196, 196, 200, 263, 263, 282, 319, 319, 337, 453, 474, 487, 487, 530, 530, 1014, 1022, 1022, 1029, 1061, 1061, 1068, 1091, 1091, 1248, 2538, 2538], "ζ = 1/2": [46, 67, 88, 129, 135, 159, 193, 198, 220, 241, 254, 292, 315, 335, 343, 453, 478, 479, 486, 523, 538, 1015, 1017, 1019, 1036, 1064, 1069, 1072, 1072, 1087, 1256, 2538, 2539]}, "(0, 0, ζ)": {"ζ = 0": [0, 0, 0, 52, 52, 75, 166, 206, 206, 285, 296, 296, 297, 297, 377, 463, 463, 472, 472, 545, 560, 1013, 1013, 1017, 1017, 1067, 1067, 1074, 1074, 1117, 1119, 2541, 2541], "ζ = 1/4*": [38, 38, 39, 65, 65, 82, 163, 203, 203, 280, 290, 290, 300, 300, 380, 463, 463, 472, 472, 545, 565, 1014, 1014, 1017, 1017, 1067, 1067, 1073, 1073, 1104, 1128, 2541, 2541], "ζ = 1/2": [56, 60, 60, 73, 73, 89, 160, 199, 199, 276, 287, 287, 300, 300, 384, 462, 462, 471, 471, 545, 569, 1016, 1016, 1017, 1017, 1066, 1066, 1073, 1073, 1097, 1132, 2541, 2541]}}, "density_of_states": {"bin_width_cm-1": 200, "percent_of_modes": [22, 23, 18, 0, 0, 28, 3, 0, 0, 0, 0, 0, 6]}, "mean_frequency_cm-1": 657, "mean_frequency_by_element_cm-1": {"Zr": 228, "H": 1469, "P": 601, "O": 477}, "debye_temperature_of_the_mean_frequency_K": 1261, "widest_gap_cm-1": 1281, "branch_groups": [{"branches": 9, "range_cm-1": [0, 220], "kinetic_energy_percent": {"O": 69, "Zr": 17, "P": 13}}, {"branches": 6, "range_cm-1": [238, 392], "kinetic_energy_percent": {"O": 62, "Zr": 20, "P": 15}}, {"branches": 4, "range_cm-1": [451, 491], "kinetic_energy_percent": {"O": 64, "P": 26}}, {"branches": 2, "range_cm-1": [517, 569], "kinetic_energy_percent": {"O": 50, "P": 46}}, {"branches": 4, "range_cm-1": [1009, 1039], "kinetic_energy_percent": {"H": 66, "P": 21, "O": 13}}, {"branches": 6, "range_cm-1": [1052, 1256], "kinetic_energy_percent": {"O": 66, "P": 18, "H": 16}}, {"branches": 2, "range_cm-1": [2537, 2541], "kinetic_energy_percent": {"H": 97}}], "zero_point_energy_meV_per_atom": 122.2, "vibrational_free_energy_meV_per_atom": {"50 K": 122, "100 K": 120, "200 K": 112, "298 K": 98, "600 K": 28, "1000 K": -111}, "vibrational_entropy_J_per_K_mol_atoms": {"50 K": 1.6, "100 K": 4.7, "200 K": 10.8, "298 K": 16.0, "600 K": 28.0, "1000 K": 38.8}, "isochoric_heat_capacity_J_per_K_mol_atoms": {"50 K": 2.9, "100 K": 6.4, "200 K": 11.3, "298 K": 14.4, "600 K": 19.7, "1000 K": 22.4}, "isochoric_specific_heat_at_298_K_J_per_g_K": 0.632, "mean_on_site_force_constant_N_per_m": {"Zr": 397, "H": 163, "P": 977, "O": 349}, "rms_displacement_along_one_axis_at_298_K_Å": {"Zr": 0.099, "H": 0.179, "P": 0.094, "O": 0.143}, "rms_displacement_along_one_axis_at_0_K_Å": {"Zr": 0.038, "H": 0.13, "P": 0.044, "O": 0.069}, "rms_displacement_by_axis_at_298_K_Å": {"Zr": {"c": 0.14, "perpendicular to c": 0.07}, "H": {"c": 0.138, "perpendicular to c": 0.196}, "P": {"c": 0.114, "perpendicular to c": 0.083}, "O": {"c": 0.178, "perpendicular to c": 0.122}}}, "structure": {"cell": {"a": 5.433, "c": 5.295}, "sites": [["Zr", "1a", 0, 0, 0], ["H", "2d", "1/3", "2/3", 0.4294], ["P", "2d", "1/3", "2/3", 0.6927], ["O", "6g", 0.1452, 0.3597, 0.7771]], "relaxed_in": "r²SCAN+rVV10", "starting_structure": "a calculated one from the Materials Project"}, "ground_state": {"method": "r²SCAN+rVV10", "program": "dft", "energy_above_hull_meV_per_atom": 0, "magnetic_order": "none"}, "notes_on_the_results": {"notes": ["The optical frequencies at Γ are without the shift of the longitudinal modes, which takes none above the highest.", "The zone's boundary is listed only where a wave doubles the cell. The softest mode there has 48% of its kinetic energy on O and 40% on Zr, and moves the atoms mostly along c. H moves furthest.", "The displacements are rough, since they rest on long waves that slide layers, chains or molecules past one another."]}, "run_times": {"this_property": ["r²SCAN+rVV10 single point, 13 runs (11 atoms, 96 k-points): 7 to 13 s each on 4 vCPUs (AMD EPYC), summing to 2.6 min.", "r²SCAN+rVV10 single point, 42 runs (22 atoms, 48 k-points): 7 to 11 s each on 16 vCPUs (AMD EPYC), summing to 5.8 min.", "r²SCAN DFPT permittivity and Born charges with their ground state (11 atoms, 81 k-points, further k-points of its own for the field's response): 9 s on 16 vCPUs (AMD EPYC).", "phonopy, phonon spectrum and thermal properties from given force constants (11 atoms): 6 s on 4 vCPUs (AMD EPYC).", "phonopy, phonon density of states from given force constants (11 atoms): 4 s on 4 vCPUs (AMD EPYC).", "phonopy, phonon dispersion from given force constants (11 atoms): 2 s on 4 vCPUs (AMD EPYC).", "Together these used 1.8 vCPU-hours."]}}